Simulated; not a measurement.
{"formula": "Bi4GeS7", "space_group": "P-3m1", "property": "spin–orbit splittings at the band edges", "method": {"name": "r²SCAN with spin–orbit coupling", "program": "dft", "known_error": "In our tests on 11 semiconductors with no atom heavier than tellurium, r²SCAN's split-off energies were typically 5% under the measured ones (in Carrier and Wei, arXiv:cond-mat/0403409), while its gaps are usually too narrow, and its spin splittings have had only one test against measurement (Sakano et al., arXiv:1205.3005)."}, "notes": ["The bands, and so the gap, were made self-consistent with spin–orbit coupling, with no atom moved.", "The crystal has an inversion, which with time reversal keeps every level twofold, so no band's spins are split.", "Coordinates of k are in the reciprocal axes of the conventional cell.", "The remaining notes are on the crystal's structure and ground state.", "The ground state's two gaps alone don't show whether spin–orbit coupling has inverted the bands.", "Without spin–orbit coupling, the gap in r²SCAN+rVV10 of a compound of Pb, Bi or Po can be far wider than the real one, as it is in PbTe and Bi₂Te₃.", "With spin–orbit coupling a gap in r²SCAN+rVV10 is usually too narrow, unless the bands are inverted, so it needn't be nearer the real one than the gap without."], "caution": "Some of these results are doubtful; see the notes after them.", "structure": {"cell": {"a": 3.984, "c": 21.875}, "sites": [["Bi", "2d", "1/3", "2/3", 0.1546], ["Bi", "2d", "1/3", "2/3", 0.4142], ["Ge", "1a", 0, 0, 0], ["S", "1b", 0, 0, 0.5], ["S", "2c", 0, 0, 0.2208], ["S", "2d", "1/3", "2/3", 0.652], ["S", "2d", "1/3", "2/3", 0.9321]], "relaxed_in": "r²SCAN+rVV10", "starting_structure": "a calculated one, made by putting other elements into a structure from the Materials Project or the Crystallography Open Database and relaxing it with the learned potential PET-OMat"}, "values": {"r²SCAN_gap_without_the_coupling_eV": 0.99, "r²SCAN_gap_with_the_coupling_eV": 0.44, "valence_top_at": "near k = (0.32, 0, 0.25)", "conduction_bottom_at": "A", "valence_spin_splitting_meV": 0, "valence_spin_splitting_coefficient_α_eV_Å": 0, "conduction_spin_splitting_meV": 0, "conduction_spin_splitting_coefficient_α_eV_Å": 0}, "ground_state": {"method": "r²SCAN+rVV10", "program": "dft", "energy_above_hull_meV_per_atom": 55, "magnetic_order": "none"}, "notes_on_the_results": {"notes": ["In so narrow a gap the coupling may have inverted the bands, which this calculation doesn't check.", "Without the coupling, neither edge is a threefold level that lies clear of the other bands, so no split-off energy is given."]}, "run_times": {"this_property": ["r²SCAN single point, 2 runs (12 atoms): 6 s (36 k-points) and 12 s (200 k-points) on 4 vCPUs (AMD EPYC).", "r²SCAN single point with band energies (12 atoms, 144 k-points, bands at 71 k-points): 10 s on 16 vCPUs (AMD EPYC).", "r²SCAN single point with band energies (12 atoms, 144 k-points, bands at 32 k-points): 12 s on 4 vCPUs (AMD EPYC).", "r²SCAN+SOC single point with band energies (12 atoms, 98 k-points, with a search for the band edges over many further k-points): 8 s on 16 vCPUs (AMD EPYC).", "Together these used 6.8 vCPU-minutes."]}}